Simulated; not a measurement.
{"formula": "KNa2IrBr6", "space_group": "R3", "property": "relaxed structure and formation energy", "method": {"name": "r²SCAN+rVV10", "program": "dft"}, "notes": ["A learned potential took the relaxation's first steps, and DFT finished it. No distortion of lower symmetry was looked for, except any that an order of spins or orbitals brings, so the crystal may be unstable against one.", "The values with spin–orbit coupling rest on a further run, with no atom moved. All the others leave it out.", "The hull is built from a list of measured and predicted phases of these elements, in the same method. Most of those were relaxed by a learned potential and then loosely by DFT, which in a few left the potential's cell as it was.", "In our tests the cohesive energies of 22 transition metals missed by 0.4 eV per atom on average, and a compound carries its elements' errors in proportion.", "A label such as Na1 counts that element's sites, in the structure's order.", "The formation energy is relative to bcc K, bcc Na, fcc Ir and solid Br₂.", "Our list of phases has no other structure of this formula, so none was compared.", "In our tests on compounds of Rh, Ir, Pd, Pt or Au with oxygen or a halogen, the gap in r²SCAN+rVV10 was typically 30 to 50% narrower than HSE06's, which may itself be too wide.", "With spin–orbit coupling a gap in r²SCAN+rVV10 is usually too narrow, so it needn't be nearer the real one than the gap without."], "structure": {"cell": {"a": 7.203, "c": 19.477}, "sites": [["K", "3a", 0, 0, 0], ["Na", "3a", 0, 0, 0.1879], ["Na", "3a", 0, 0, 0.7055], ["Ir", "3a", 0, 0, 0.513], ["Br", "9b", 0.0478, 0.3763, 0.1063], ["Br", "9b", 0.0659, 0.6858, 0.2562]], "relaxed_in": "r²SCAN+rVV10", "before_relaxation": {"source": "a calculated one from the Alexandria database", "space_group": "R3", "cell": {"a": 7.394, "c": 19.826}, "sites": [["K", "3a", 0, 0, 0], ["Na", "3a", 0, 0, 0.1928], ["Na", "3a", 0, 0, 0.7113], ["Ir", "3a", 0, 0, 0.5162], ["Br", "9b", 0.053, 0.3796, 0.1105], ["Br", "9b", 0.0715, 0.6857, 0.2589]]}}, "values": {"formation_energy_eV_per_atom": -1.195, "energy_above_hull_meV_per_atom": 75, "cohesive_energy_eV_per_atom": 3.16, "band_gap_eV": 2.27, "gap_is_direct": true, "least_direct_gap_eV": 2.27, "density_g_per_cm3": 4.31, "volume_Å3_per_atom": 29.17, "magnetic_order": "none", "formation_energy_with_spin_orbit_eV_per_atom": -1.194, "band_gap_with_spin_orbit_eV": 2.08, "least_direct_gap_with_spin_orbit_eV": 2.08, "dimensions_of_bonding": 3, "is_polar": true, "nearest_neighbours_Å": {"Ir–Br": 2.49, "Na–Br": 2.86, "K–Br": 3.11}, "neighbours": {"K": "6 Br (3 at 3.11 and 3 at 3.29 Å) [KBr₆ octahedron, angles 85 to 99°]", "Na1": "6 Br (3 at 2.86 and 3 at 3.01 Å) [NaBr₆ octahedron, angles 73 to 100°]", "Na2": "6 Br (3 at 2.92 and 3 at 3.02 Å) [NaBr₆ octahedron, angles 70 to 101°]", "Ir": "6 Br (3 at 2.49 and 3 at 2.52 Å) [IrBr₆ octahedron]", "Br1": "1 Ir at 2.52 Å, 2 Na at 2.92 and 3.01 Å and 1 K at 3.29 Å", "Br2": "1 Ir at 2.49 Å, 2 Na at 2.86 and 3.02 Å and 1 K at 3.11 Å"}, "shortest_distances_of_other_pairs_Å": {"K–Na": 3.66, "Na–Ir": 3.75}, "lowest_mixture_of_other_formulas": [{"formula": "IrBr3", "space_group": "C2/m", "share_of_atoms": 0.4, "formation_energy_eV_per_atom": -0.386, "structure_is_from": "the Materials Project"}, {"formula": "NaBr", "space_group": "Fm-3m", "share_of_atoms": 0.4, "formation_energy_eV_per_atom": -1.8, "structure_is_from": "the Materials Project"}, {"formula": "KBr", "space_group": "Fm-3m", "share_of_atoms": 0.2, "formation_energy_eV_per_atom": -1.979, "structure_is_from": "the Materials Project"}], "energy_above_that_mixture_meV_per_atom": 75}, "notes_on_the_results": {"notes": ["Through its 6 Br, Na1 shares edges with 3 Ir, and corners with 6 Na (Na–Br–Na 118 to 138°). Through its 6 Br, Na2 shares a face with 1 Ir, and corners with 6 Na (Na–Br–Na 118 to 138°) and 3 Ir. Through its 6 Br, Ir shares a face with 1 Na, edges with 3 Na, and corners with 3 Na. That count leaves out K.", "No moments survive from a start with parallel spins.", "The band gap is direct, at the zone-boundary point k = (0, 0.5, 1). Here k is in the reciprocal axes of the conventional cell."], "on_the_method": {"known_error": "On compounds with a large volume per atom in our tests, it missed measured formation enthalpies by 0.06 eV per atom and volumes by 1.7% on average. Its competing phases and elements may have used any of our builds. Put on one zero, their energies agreed within 0.13 meV per atom in nine of ten, but about one magnetic run in fifty ended in another state."}}, "run_times": {"relaxation_and_ground_state": ["The learned potential PET-MAD, first guess at the structure, which DFT may not use (10 atoms): 31 s on 4 vCPUs (Intel Xeon).", "r²SCAN+rVV10 single point, 3 runs (10 atoms): from 12 s (25 k-points) to 30 s (50 k-points, spin-polarised) on 4 vCPUs (Intel Xeon), summing to 66 s.", "r²SCAN+rVV10 relaxation (10 atoms, 50 k-points, 6 steps): 12 s on 16 vCPUs (Intel Xeon).", "r²SCAN+rVV10 single point with band energies (10 atoms, 50 k-points, bands at 41 k-points): 7 s on 16 vCPUs (Intel Xeon).", "r²SCAN+rVV10 single point with band energies (10 atoms, 50 k-points, bands at 15 k-points): 21 s on 4 vCPUs (Intel Xeon).", "r²SCAN+rVV10+SOC single point with band energies, 2 runs (10 atoms, 25 k-points): 9 s (bands at 8 k-points) and 10 s (with a search for the band edges over many further k-points) on 16 vCPUs (Intel Xeon).", "Together these used 18 vCPU-minutes."]}}